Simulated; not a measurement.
{"formula": "Cu2(AsO4)Cl", "space_group": "P2_1/m", "property": "lattice thermal conductivity", "of": {"temperature_K": 600}, "method": {"name": "the phonons' Boltzmann equation with three-phonon, four-phonon and isotope scattering but none by spins, and wave-like tunnelling between branches, on forces from r²SCAN", "program": "The DFT code, phono3py 4.13 and FourPhonon 1.3, with our own scripts for the force constants", "known_error": "In our test of r²SCAN near 300 K on 7 crystals with such strongly damped phonons, it was typically a factor of 1.4 from the measured value, and mostly too low. None of those was a metal or a magnet, or held hydrogen."}, "notes": ["The crystal is taken as perfectly ordered, and any mixing of its elements on one kind of site, as in a solid solution, would usually lower the conductivity, and greatly if their masses differ widely.", "The conductivity is a mean over directions, for the perfect lattice as it is at 0 K, whether or not that survives to this temperature.", "The force constants were fitted to the forces in 46 randomly displaced supercells, with Born charges found by perturbation theory with PBEsol+U, on the crystal as relaxed in that, with a U of 7 eV on Cu.", "The forces are those of the antiferromagnetic state that was calculated, at 0 K. Heat that the spins carry is left out, and so is their scattering of phonons. That scattering would lower the lattice's part, above all where the spins are disordered. In our test at 300 K, MnF₂, MnO and MnTe, and NiO and Fe₂O₃ with a U, came out at 0.7 to 1.4 times their measured conductivities, but Cr₂O₃ at 3.4 times.", "The strongest bonds set the cubic forces' share, which says little of a loosely held atom.", "The carriers' medians are weighted by the heat that each mode carries, and that of the free path needn't be the product of the other two. These medians follow whichever modes still carry the heat, so more scattering can raise them.", "The carriers' speed along a direction is only its part that way, and the figures that name no direction are of the mean.", "Branches are counted from the lowest at each wavevector.", "The phonons' mesh has 441 wavevectors, and a listed mode's share of the heat is that of all its equivalent wavevectors together. The modes nearest Γ also stand for the longer waves that the mesh misses, so their shares, and those of the lowest frequencies, depend on the mesh. The four-phonon rates are sampled at random, so the lifetime and share of a mode that is scattered mostly that way can be far off.", "Tunnelling between branches is in the conductivity, and is left out of the shares of the heat and of the medians.", "An element's sites are numbered in the order in which the structure lists them.", "The heat capacity and the diffusivity too are the vibrations' alone.", "Wavevectors q are in the reciprocal axes of the conventional cell.", "The remaining notes are on the crystal's structure and ground state.", "r²SCAN can choose the wrong magnetic order, or give one to a crystal that really has none."], "caution": "Some of these results are doubtful; see the notes after them.", "structure": {"cell": {"a": 5.259, "b": 6.696, "c": 6.388, "beta": 93.31}, "sites": [["Cu", "2a", 0, 0, 0], ["Cu", "2e", 0.3846, 0.25, 0.2427], ["As", "2e", 0.5369, 0.25, 0.7577], ["O", "2e", 0.3125, 0.25, 0.941], ["O", "2e", 0.3637, 0.25, 0.5335], ["O", "4f", 0.2695, 0.5453, 0.2139], ["Cl", "2e", 0.8484, 0.25, 0.2263]], "relaxed_in": "r²SCAN", "starting_structure": "a calculated one from the Materials Project"}, "values": {"conductivity_W_per_m_K": 1.7, "conductivity_by_axis_W_per_m_K": {"a": 1.2, "b": 1.7, "c": 2.2}, "principal_conductivities_W_per_m_K": [1.1, 1.7, 2.4], "isotopically_pure_conductivity_W_per_m_K": 1.7, "conductivity_in_100_nm_grains_W_per_m_K": 1.5, "conductivity_by_axis_within_one_100_nm_grain_W_per_m_K": {"a": 1.1, "b": 1.5, "c": 1.9}, "frequency_below_which_heat_is_carried_in_100_nm_grains_cm-1": {"50%": 58, "90%": 220}, "percent_of_heat_by_the_lowest_three_branches_in_100_nm_grains": 60, "lattice_thermal_diffusivity_mm2_per_s": 0.63, "isochoric_heat_capacity_MJ_per_m3_K": 2.74, "heat_carriers": {"median_free_path_nm": 8.8, "median_speed_km_per_s": 2.5, "median_lifetime_ps": 3.3, "percent_of_heat_capacity_that_carries_half_the_heat": 0.71}, "heat_carriers_along_the_best_direction": {"median_speed_km_per_s": 2.4, "median_lifetime_ps": 3.5, "percent_of_heat_capacity_that_carries_half_the_heat": 0.44}, "heat_carriers_along_the_worst_direction": {"median_speed_km_per_s": 1.6, "median_lifetime_ps": 3.2, "percent_of_heat_capacity_that_carries_half_the_heat": 0.46}, "frequency_below_which_heat_is_carried_cm-1": {"50%": 52, "90%": 199}, "percent_of_heat_by_frequency_cm-1": {"0 to 50": 47, "50 to 100": 25, "100 to 150": 10, "150 to 200": 8, "200 to 250": 2, "250 to 300": 1, "300 to 350": 1, "over 350": 5}, "percent_of_heat_by_branch": {"1": 23, "2": 25, "3": 19, "4": 3, "5": 2, "6": 1, "7 to 48": 27}, "modes_that_carry_the_most_heat": [{"branch": 1, "at": "q = (0, 0, 1/7)", "equivalent_wavevectors": 2, "frequency_cm-1": 20, "speed_km_per_s": 2.8, "lifetime_ps": 44, "percent_of_heat": 4.7}, {"branch": 2, "at": "q = (0, 1/7, 0)", "equivalent_wavevectors": 2, "frequency_cm-1": 23, "speed_km_per_s": 3.2, "lifetime_ps": 27, "percent_of_heat": 3.4}, {"branch": 3, "at": "q = (0, 0, 1/7)", "equivalent_wavevectors": 2, "frequency_cm-1": 47, "speed_km_per_s": 5.6, "lifetime_ps": 7.5, "percent_of_heat": 3.1}, {"branch": 3, "at": "q = (0, 1/7, 1/7)", "equivalent_wavevectors": 4, "frequency_cm-1": 56, "speed_km_per_s": 4.8, "lifetime_ps": 6.0, "percent_of_heat": 3.1}, {"branch": 2, "at": "q = (0, 0, 1/7)", "equivalent_wavevectors": 2, "frequency_cm-1": 20, "speed_km_per_s": 2.6, "lifetime_ps": 33, "percent_of_heat": 3.1}, {"branch": 1, "at": "q = (1/9, 0, 0)", "equivalent_wavevectors": 2, "frequency_cm-1": 18, "speed_km_per_s": 2.5, "lifetime_ps": 32, "percent_of_heat": 2.4}, {"branch": 2, "at": "q = (1/9, 1/7, 0)", "equivalent_wavevectors": 4, "frequency_cm-1": 27, "speed_km_per_s": 2.7, "lifetime_ps": 13, "percent_of_heat": 2.2}, {"branch": 3, "at": "q = (0, 1/7, 0)", "equivalent_wavevectors": 2, "frequency_cm-1": 37, "speed_km_per_s": 5.0, "lifetime_ps": 5.7, "percent_of_heat": 1.8}], "heat_capacity_weighted_anharmonic_linewidth_percent_of_frequency": 7.8, "cubic_forces_at_classical_thermal_displacements_percent_of_harmonic": 25, "four_phonon_percent_of_heat_carrying_phonons_scattering": 23, "tunnelling_percent_of_conductivity": 30}, "ground_state": {"method": "r²SCAN", "program": "dft", "energy_above_hull_meV_per_atom": 34, "magnetic_order": "antiferromagnetic"}, "notes_on_the_results": {"notes": ["The direction of the lowest principal value lies 17° from a.", "The conductivity would be 25% higher without four-phonon scattering, and unchanged in the relaxation-time approximation.", "Our own correction for the longest sound waves, which phono3py's mesh samples poorly, gives 11% of the conductivity.", "The grains' walls are taken to scatter every phonon. The conductivity in grains includes 0.51 W/(m K) of tunnelling, which was calculated again with the walls' scattering added to the modes' widths. The values by axis within one grain include tunnelling.", "Tunnelling isn't calculated again for the mean values without four-phonon scattering and with one isotope of each element, but is held at 0.51 W/(m K).", "By the fitted force constants, the lowest optical mode at Γ is 73 cm⁻¹, with 58% of its kinetic energy on O (32% on O3 and 26% on O1), 23% on Cu (23% on Cu2) and 19% on Cl; and the lowest mode of the waves that double the cell, at q = (0, 1/2, 0), is 50 cm⁻¹, with 52% of its kinetic energy on Cu (32% on Cu1 and 20% on Cu2), 19% on As, 17% on O and 12% on Cl. A mode can be low because its atoms are heavy, so these shares needn't show which atom is held most loosely.", "At 600 K its phonons are strongly damped. Heat then also shifts their frequencies, which is left out, and can change the value by a third or more.", "A separate calculation of its harmonic spectrum, by frozen waves, found no imaginary mode at its own wavevectors.", "The remaining notes are on the crystal's structure and ground state.", "Without a U, the gap in r²SCAN of a compound with moments on an open d shell can be several times too narrow."]}, "run_times": {"this_property": ["Drawing of randomly displaced supercells: 3 s on 4 vCPUs (Intel Xeon).", "r²SCAN single point, 50 runs (spin-polarised): from 29 s (128 atoms, 4 k-points) to 3.1 min (160 atoms, 2×2×2 k-mesh) on 16 vCPUs, summing to 64 min.", "PBEsol+U single point, 2 runs (32 atoms, 24 k-points, spin-polarised): 25 s each on 4 vCPUs (AMD EPYC).", "PBEsol+U single point (32 atoms, 96 k-points, spin-polarised): 16 s on 16 vCPUs (AMD EPYC).", "PBEsol+U search for the lowest filling of the orbitals (32 atoms, 9 k-points, spin-polarised, light settings): 37 s on 4 vCPUs (AMD EPYC).", "PBEsol+U relaxation (32 atoms, 24 k-points, spin-polarised, 6 steps): 21 s on 16 vCPUs (AMD EPYC).", "PBEsol+U single point with band energies, 3 runs (32 atoms, 96 k-points, spin-polarised): from 28 s (bands at 11 k-points) to 47 s (bands at 62 k-points) on 16 vCPUs (AMD EPYC), summing to 1.7 min.", "PBEsol+U DFPT permittivity and Born charges with their ground state (32 atoms, 60 k-points, further k-points of its own for the field's response, spin-polarised): 3.0 min on 16 vCPUs (AMD EPYC).", "phono3py and FourPhonon, phonon Boltzmann transport with three-phonon scattering and randomly sampled four-phonon processes, after a fit of force constants to given forces (16 atoms, 441 three-phonon q-points): 4.6 min on 16 vCPUs (AMD EPYC).", "Together these used 20 vCPU-hours."]}}